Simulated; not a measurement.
{"formula": "Na2Be4(B2O5)(BO3)2", "space_group": "P1", "property": "the gap and the moments in a hybrid functional", "method": {"name": "a hybrid functional, starting from the crystal as relaxed in r²SCAN", "program": "dft", "settings": {"hybrid": "PBE0"}, "run_in": "PBE0", "as_run": ["The DFT code calculated the crystal as relaxed in r²SCAN, with no atom moved, in PBE0, which has 25% exact exchange at every range, with the rest of exchange and correlation from PBE."], "in_general": "Bands and any moments are made self-consistent in the hybrid from the ground state's magnetic order, with atoms held and without spin–orbit coupling. The less a crystal screens, the more exact exchange it needs. In our tests against 125 nonmagnetic solids' measured gaps, HSE06 was mostly nearer where PBE0 gave under 5 eV, which averaged 0.5 too wide. PBE0 was nearer above. Beyond 6.5 eV both fell short. The DFT code gives the levels and the moments, and our own scripts find the band edges among them."}, "notes": ["The DFT code calculated the crystal as relaxed in r²SCAN, with no atom moved, in PBE0, which has 25% exact exchange at every range, with the rest of exchange and correlation from PBE."], "structure": {"cell": {"a": 8.833, "b": 12.73, "c": 15.227, "alpha": 90, "beta": 89.98, "gamma": 69.61}, "sites": [["Na", "1a", 0, 0, 0], ["Na", "1a", 0.0038, 0.5012, 0.6624], ["Na", "1a", 0.0246, 0.4315, 0.2057], ["Na", "1a", 0.0282, 0.9516, 0.5334], ["Na", "1a", 0.1128, 0.5442, 0.9013], ["Na", "1a", 0.1223, 0.9852, 0.7621], ["Na", "1a", 0.1273, 0.4668, 0.4373], ["Na", "1a", 0.1839, 0.9072, 0.2991], ["Na", "1a", 0.475, 0.0304, 0.7975], ["Na", "1a", 0.5234, 0.485, 0.9381], ["Na", "1a", 0.5262, 0.9624, 0.2608], ["Na", "1a", 0.5279, 0.4134, 0.4033], ["Na", "1a", 0.623, 0.0028, 0.0396], ["Na", "1a", 0.6254, 0.513, 0.7014], ["Na", "1a", 0.6471, 0.96, 0.5085], ["Na", "1a", 0.6575, 0.4373, 0.1597], ["Be", "1a", 0.0341, 0.7934, 0.8874], ["Be", "1a", 0.0352, 0.264, 0.0613], ["Be", "1a", 0.0439, 0.2723, 0.5518], ["Be", "1a", 0.0623, 0.7396, 0.3931], ["Be", "1a", 0.0979, 0.1872, 0.8896], ["Be", "1a", 0.1036, 0.6871, 0.0554], ["Be", "1a", 0.1071, 0.1499, 0.3971], ["Be", "1a", 0.1124, 0.6582, 0.5622], ["Be", "1a", 0.2892, 0.2979, 0.8066], ["Be", "1a", 0.3009, 0.7772, 0.6369], ["Be", "1a", 0.3088, 0.2537, 0.3092], ["Be", "1a", 0.3149, 0.7701, 0.1462], ["Be", "1a", 0.3312, 0.1813, 0.6459], ["Be", "1a", 0.3337, 0.7, 0.809], ["Be", "1a", 0.3338, 0.1772, 0.1374], ["Be", "1a", 0.3586, 0.6506, 0.3028], ["Be", "1a", 0.5326, 0.2803, 0.0627], ["Be", "1a", 0.5395, 0.7896, 0.8976], ["Be", "1a", 0.5453, 0.253, 0.5557], ["Be", "1a", 0.5504, 0.7547, 0.39], ["Be", "1a", 0.5905, 0.1911, 0.8955], ["Be", "1a", 0.6067, 0.6686, 0.0521], ["Be", "1a", 0.6109, 0.6771, 0.5612], ["Be", "1a", 0.6182, 0.1462, 0.388], ["Be", "1a", 0.7911, 0.2928, 0.8114], ["Be", "1a", 0.8071, 0.7627, 0.1475], ["Be", "1a", 0.8076, 0.7856, 0.6382], ["Be", "1a", 0.8154, 0.2526, 0.3065], ["Be", "1a", 0.8282, 0.6971, 0.8055], ["Be", "1a", 0.8342, 0.1656, 0.1389], ["Be", "1a", 0.8356, 0.189, 0.6475], ["Be", "1a", 0.8544, 0.6542, 0.3127], ["B", "1a", 0.0611, 0.2392, 0.7244], ["B", "1a", 0.072, 0.725, 0.7249], ["B", "1a", 0.0782, 0.1944, 0.2259], ["B", "1a", 0.0829, 0.708, 0.2247], ["B", "1a", 0.3025, 0.2464, 0.9748], ["B", "1a", 0.3053, 0.4828, 0.0923], ["B", "1a", 0.3118, 0.7465, 0.9765], ["B", "1a", 0.3158, 0.9854, 0.9392], ["B", "1a", 0.3174, 0.4588, 0.2605], ["B", "1a", 0.3219, 0.9711, 0.1088], ["B", "1a", 0.3299, 0.9783, 0.6079], ["B", "1a", 0.3308, 0.2029, 0.4747], ["B", "1a", 0.3339, 0.7057, 0.4753], ["B", "1a", 0.3405, 0.9572, 0.4389], ["B", "1a", 0.3455, 0.4883, 0.7642], ["B", "1a", 0.3493, 0.4576, 0.5933], ["B", "1a", 0.5644, 0.7467, 0.7248], ["B", "1a", 0.5659, 0.2298, 0.7267], ["B", "1a", 0.5738, 0.2062, 0.2244], ["B", "1a", 0.5897, 0.6927, 0.2235], ["B", "1a", 0.8002, -0.0072, 0.8502], ["B", "1a", 0.8081, 0.2376, 0.9759], ["B", "1a", 0.8166, 0.7393, 0.9756], ["B", "1a", 0.8166, 0.4719, 0.5176], ["B", "1a", 0.8185, 0.2191, 0.4749], ["B", "1a", 0.8197, 0.9869, 0.682], ["B", "1a", 0.8203, 0.4553, 0.3519], ["B", "1a", 0.8259, 0.7197, 0.4742], ["B", "1a", 0.8353, 0.9627, 0.1821], ["B", "1a", 0.8403, 0.4889, 0.8478], ["B", "1a", 0.8436, 0.4695, 0.0161], ["B", "1a", 0.8674, 0.9475, 0.3512], ["O", "1a", 0.0045, 0.7116, 0.1469], ["O", "1a", 0.011, 0.177, 0.303], ["O", "1a", 0.0153, 0.6901, 0.302], ["O", "1a", 0.1875, 0.0192, 0.4155], ["O", "1a", 0.2017, 0.5281, 0.5681], ["O", "1a", 0.207, 0.255, 0.7239], ["O", "1a", 0.2096, 0.5592, 0.0358], ["O", "1a", 0.213, 0.7469, 0.7237], ["O", "1a", 0.2126, 0.0584, 0.8824], ["O", "1a", 0.2166, 0.2213, 0.225], ["O", "1a", 0.2191, 0.2618, 0.8975], ["O", "1a", 0.228, 0.2389, 0.0522], ["O", "1a", 0.2293, 0.7243, 0.2273], ["O", "1a", 0.23, 0.7574, 0.898], ["O", "1a", 0.2309, 0.7557, 0.0544], ["O", "1a", 0.2435, 0.7237, 0.5511], ["O", "1a", 0.244, 0.2238, 0.5513], ["O", "1a", 0.2465, 0.4749, 0.1771], ["O", "1a", 0.248, 0.2093, 0.3972], ["O", "1a", 0.2501, 0.9089, 0.6314], ["O", "1a", 0.2616, 0.4275, 0.7994], ["O", "1a", 0.2597, 0.9751, 0.0235], ["O", "1a", 0.2617, 0.6945, 0.3977], ["O", "1a", 0.2875, 0.3836, 0.3155], ["O", "1a", 0.307, 0.8949, 0.1667], ["O", "1a", 0.3531, 0.0534, 0.6643], ["O", "1a", 0.3835, 0.5667, 0.8118], ["O", "1a", 0.3952, 0.0453, 0.1312], ["O", "1a", 0.3954, 0.9694, 0.5231], ["O", "1a", 0.405, 0.4671, 0.6783], ["O", "1a", 0.408, 0.5202, 0.2862], ["O", "1a", 0.4456, 0.8858, 0.3818], ["O", "1a", 0.446, 0.3808, 0.5376], ["O", "1a", 0.4556, 0.412, 0.0695], ["O", "1a", 0.4638, 0.2333, 0.9766], ["O", "1a", 0.4673, 0.9207, 0.9149], ["O", "1a", 0.4752, 0.7231, 0.9738], ["O", "1a", 0.4836, 0.7498, 0.8022], ["O", "1a", 0.4881, 0.2237, 0.8043], ["O", "1a", 0.4902, 0.7023, 0.4764], ["O", "1a", 0.4906, 0.2167, 0.1474], ["O", "1a", 0.4958, 0.1791, 0.4753], ["O", "1a", 0.4993, 0.21, 0.6498], ["O", "1a", 0.5, 0.7202, 0.6492], ["O", "1a", 0.5066, 0.1834, 0.2998], ["O", "1a", 0.511, 0.6908, 0.1463], ["O", "1a", 0.5145, 0.6911, 0.302], ["O", "1a", 0.6921, 0.5385, 0.0362], ["O", "1a", 0.6962, 0.0611, 0.9089], ["O", "1a", 0.7063, 0.2532, 0.7264], ["O", "1a", 0.7098, 0.763, 0.7237], ["O", "1a", 0.7215, 0.2191, 0.2247], ["O", "1a", 0.719, 0.2582, 0.9005], ["O", "1a", 0.7242, 0.0171, 0.3835], ["O", "1a", 0.7269, 0.5504, 0.5747], ["O", "1a", 0.7318, 0.2397, 0.0546], ["O", "1a", 0.7349, 0.7502, 0.5494], ["O", "1a", 0.7359, 0.2242, 0.3968], ["O", "1a", 0.7365, 0.7452, 0.8977], ["O", "1a", 0.74, 0.222, 0.5525], ["O", "1a", 0.7407, 0.734, 0.0529], ["O", "1a", 0.743, 0.6965, 0.2239], ["O", "1a", 0.7449, -0.005, 0.7641], ["O", "1a", 0.7471, 0.7245, 0.3962], ["O", "1a", 0.7488, 0.8952, 0.164], ["O", "1a", 0.7517, 0.4604, 0.4355], ["O", "1a", 0.7586, 0.423, 0.8192], ["O", "1a", 0.7984, 0.3814, 0.2931], ["O", "1a", 0.8108, 0.9083, 0.6243], ["O", "1a", 0.8478, 0.039, 0.1225], ["O", "1a", 0.8659, 0.5661, 0.7936], ["O", "1a", 0.8998, 0.0571, 0.6614], ["O", "1a", 0.9064, 0.4774, 0.9326], ["O", "1a", 0.9051, 0.523, 0.3309], ["O", "1a", 0.9106, 0.9553, 0.2635], ["O", "1a", 0.9318, 0.3926, 0.075], ["O", "1a", 0.9519, 0.9243, 0.8726], ["O", "1a", 0.9696, 0.404, 0.5377], ["O", "1a", 0.9725, 0.7395, 0.9744], ["O", "1a", 0.9726, 0.2123, 0.9746], ["O", "1a", 0.9776, 0.2083, 0.4747], ["O", "1a", 0.9795, 0.8718, 0.4022], ["O", "1a", 0.9842, 0.2376, 0.6468], ["O", "1a", 0.9893, 0.2248, 0.8015], ["O", "1a", 0.9919, 0.685, 0.4757], ["O", "1a", 0.9972, 0.724, 0.8036], ["O", "1a", 1.0019, 0.7033, 0.6499], ["O", "1a", 1.003, 0.1926, 0.1473]], "relaxed_in": "r²SCAN", "starting_structure": "a measured one from the Crystallography Open Database"}, "values": {"band_gap_by_PBE0_in_eV": 7.61}, "notes_on_the_results": {"notes": ["Band gap (PBE0): 7.61 eV, direct, at Γ. r²SCAN's own gap is 5.65 eV, and direct."]}, "run_times": {"this_calculation": ["PBE0 single point with band energies (168 atoms, 4 k-points, bands at 1 k-point): 2.8 min on 32 vCPUs (AMD EPYC)."]}}